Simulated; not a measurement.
{"formula": "C15H11NO4", "space_group": "P-1", "property": "orbital make-up of the electronic states", "method": {"name": "r²SCAN+rVV10, with Löwdin's projections of the states", "program": "our DFT code", "known_error": "In our tests on 61 crystals, our DFT code and VASP agreed within 0.05 eV on a centre and 1 point on a share nine times in ten, but another choice of orbitals often changes a share by 10 to 60% of itself, and typically moves a centre by 0.1 eV, or by 0.3 for an early metal's d and 0.7 for a metal's p."}, "notes": ["Our DFT code projects the states on free atoms' orbitals, made orthogonal by Löwdin's method, and our own script averages over energy, so counts and shares are approximate.", "A shell's centre is the mean energy of the middle 80% of its filled states, over all its element's atoms, and its marks are the means around their 10% and 90% points. Its count includes its share of the bonds, so a formally empty shell has one too.", "Energies are from the valence-band top, and states are counted down to −12 eV. A shell may have gaps between its marks, so its centre is a mean and needn't be a level. Weight in a distant band can pull a mark far out, and the centre too.", "The shares of the highest filled and the lowest empty state are means over any states that are degenerate with them. Those within 0.3 eV can differ, since a flatter band nearby can outweigh that state.", "The rest of the states lies in shells that aren't named, such as most elements' outer s, or in no orbital, as between the atoms.", "The remaining notes are on the crystal's structure and ground state.", "The gap in r²SCAN+rVV10 is typically 20 to 30% too narrow, by our tests."], "caution": "Some of these results are doubtful; see the notes after them.", "values": {"filled_shells": {"C 2p": {"electrons_per_atom": 2.7, "centre_eV": -5.12, "lower_mark_eV": -10.0, "upper_mark_eV": -1.3}, "H 1s": {"electrons_per_atom": 0.7, "centre_eV": -6.23, "lower_mark_eV": -10.3, "upper_mark_eV": -3.2}, "O 2p": {"electrons_per_atom": 4.7, "centre_eV": -3.43, "lower_mark_eV": -7.6, "upper_mark_eV": -0.6}, "N 2p": {"electrons_per_atom": 3.5, "centre_eV": -6.82, "lower_mark_eV": -11.2, "upper_mark_eV": -2.5}}, "shares_within_0.3_eV_of_the_valence_band_top_percent": {"O 2p": 81, "C 2p": 13, "N 2p": 1, "H 1s": 1, "the rest": 6}, "shares_within_0.3_eV_of_the_conduction_band_bottom_percent": {"C 2p": 82, "N 2p": 15, "O 2p": 1, "the rest": 3}, "shares_of_the_highest_filled_state_percent": {"O 2p": 82, "C 2p": 10, "the rest": 7}, "shares_of_the_lowest_empty_state_percent": {"C 2p": 82, "N 2p": 15, "the rest": 3}}, "structure": {"cell": {"a": 5.564, "b": 10.028, "c": 10.742, "alpha": 73.59, "beta": 84.48, "gamma": 85.85}, "sites": [["C", "2i", 0.0046, 0.1527, 0.3816], ["C", "2i", 0.025, 0.8133, 0.1372], ["C", "2i", 0.0245, 0.3153, 0.0163], ["C", "2i", 0.104, 0.2844, 0.8989], ["C", "2i", 0.1728, 0.7471, 0.9076], ["C", "2i", 0.2241, 0.8775, 0.0593], ["C", "2i", 0.2359, 0.2045, 0.6719], ["C", "2i", 0.2667, 0.0979, 0.3567], ["C", "2i", 0.297, 0.8445, 0.9449], ["C", "2i", 0.2962, 0.5434, 0.3583], ["C", "2i", 0.307, 0.3469, 0.8141], ["C", "2i", 0.365, 0.4967, 0.2481], ["C", "2i", 0.3745, 0.3027, 0.7007], ["C", "2i", 0.4246, 0.6433, 0.3842], ["C", "2i", 0.4424, 0.4487, 0.8374], ["H", "2i", 0.0581, 0.9163, 0.2778], ["H", "2i", 0.1188, 0.3895, 0.0475], ["H", "2i", 0.144, 0.4975, 0.4227], ["H", "2i", 0.2323, 0.7208, 0.8182], ["H", "2i", 0.2646, 0.4148, 0.2329], ["H", "2i", 0.2795, 0.1715, 0.5843], ["H", "2i", 0.3356, 0.8941, 0.6145], ["H", "2i", 0.3157, 0.9521, 0.0914], ["H", "2i", 0.3749, 0.6806, 0.469], ["H", "2i", 0.394, 0.4863, 0.9219], ["H", "2i", 0.4481, 0.8942, 0.8817], ["O", "2i", 0.0408, 0.7319, 0.6033], ["O", "2i", 0.1543, 0.9365, 0.6197], ["O", "2i", 0.2985, 0.0005, 0.3048], ["O", "2i", 0.4268, 0.1609, 0.3899], ["N", "2i", 0.0476, 0.1524, 0.7486]], "relaxed_in": "r²SCAN+rVV10", "starting_structure": "a measured one from the Crystallography Open Database"}, "ground_state": {"method": "r²SCAN+rVV10", "program": "our DFT code", "energy_above_hull_meV_per_atom": 184, "magnetic_order": "none"}, "notes_on_the_results": {"notes": ["What a shell has below the lowest energy that is counted, as in the 2s bands of N, O and F, is left out, so its count can be short. That limit may run through a band here, so the marks and centres of H 1s and N 2p may depend on it.", "The remaining notes are on the crystal's structure and ground state.", "Its volume ends 5% smaller than in the measured structure from which it began. The calculation leaves out thermal and zero-point expansion."]}, "run_times": {"this_property": ["Our DFT code, r²SCAN+rVV10 single point with density of states (62 atoms, 45 k-points, 360-point k-mesh for the density of states): 3.2 min on 16 vCPUs (Intel Xeon)."]}}